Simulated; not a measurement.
{"formula": "Mg2Cu3Zn", "space_group": "R-3m", "property": "electric field gradients and quadrupole couplings", "method": {"name": "r²SCAN", "program": "dft", "known_error": "In our tests on 74 crystals, 83 quadrupole couplings of various elements lay typically 10% from the measured ones, and within 25% four times in five, though small ones can be far off."}, "notes": ["The gradients are for atoms at rest. Vzz is the tensor's principal value of largest size. A coupling is the size of eQVzz/h, for the isotope's tabulated quadrupole moment Q (Stone, IAEA, INDC(NDS)-0833, 2021)."], "caution": "Some of these results are doubtful; see the notes after them.", "structure": {"cell": {"a": 5.002, "c": 11.985}, "sites": [["Mg", "6c", 0, 0, 0.3759], ["Cu", "9d", 0.5, 0, 0.5], ["Zn", "3a", 0, 0, 0]], "relaxed_in": "r²SCAN", "starting_structure": "a calculated one from the Alexandria database"}, "values": {"sites": {"Mg": {"Vzz_1e21_V_per_m2": -0.02}, "Cu": {"Vzz_1e21_V_per_m2": -5.0, "asymmetry": 0.34, "Vzz_axis": "at 43° to its shortest bond (to Zn)", "isotope": "63Cu", "quadrupole_coupling_size_MHz": 26.6, "highest_NQR_line_MHz": 13.6}, "Zn": {"Vzz_1e21_V_per_m2": -6.16, "asymmetry": 0.0, "isotope": "67Zn", "quadrupole_coupling_size_MHz": 18.2, "highest_NQR_line_MHz": 5.45}}}, "ground_state": {"method": "r²SCAN", "program": "dft", "energy_above_hull_meV_per_atom": 0, "magnetic_order": "none"}, "notes_on_the_results": {"notes": ["By Löwdin's projections, Cu's d orbitals hold 9.83 electrons, and dxy + dx²−y² − (dxz + dyz)/2 − dz² is +0.02, with z along the axis of Vzz. These counts move charge from anions to cations, so they compare only between sites with like neighbours, and to about 0.03 electron. A positive imbalance makes Vzz more positive, but uneven p orbitals, which aren't counted, often outweigh it.", "At Mg and Zn, a coarser mesh of k-points may change the gradient by up to a quarter, or by 0.04 × 10²¹ V/m² where it is small.", "At Mg the asymmetry comes out as 0.00, and 25Mg's coupling and highest NQR line as 0.096 and 0.029 MHz. Only Vzz is given as a value, and it shows only that the gradient is near zero, since in a metal so small a one may be mostly the k-mesh's noise."]}, "run_times": {"this_property": ["r²SCAN single point with electric field gradients (6 atoms, 17×17×17 k-mesh): 15 s on 16 vCPUs (AMD EPYC).", "r²SCAN single point with electric field gradients (6 atoms, 13×13×13 k-mesh): 18 s on 4 vCPUs (AMD EPYC).", "r²SCAN single point (6 atoms, 1,024 k-points): 14 s on 4 vCPUs (AMD EPYC).", "Together these used 6.1 vCPU-minutes."]}}